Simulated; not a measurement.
{"formula": "Bi2InCrO6", "space_group": "P2_1/c", "property": "orbital make-up of the electronic states", "method": {"name": "r²SCAN+U (U = 1 eV on Cr), with Löwdin's projections of the states", "program": "our DFT code", "known_error": "In our tests on eleven compounds of Cr to Ni, VASP's U, which acts on other orbitals than our DFT code's, gave the d states 1 to 9 points more of the valence edge, in one made the lowest empty state another band's, and moved the d states' centre up by up to 0.4 eV and the anion's p down by up to 0.6 in the five where those were compared, while another choice of orbitals often changes a share by 10 to 60% of itself."}, "notes": ["Our DFT code projects the states on free atoms' orbitals, made orthogonal by Löwdin's method, and our own script averages over energy, so counts and shares are approximate.", "A shell's centre is the mean energy of the middle 80% of its filled states, over all its element's atoms, and its marks are the means around their 10% and 90% points. Its count includes its share of the bonds, so a formally empty shell has one too.", "What a shell has below the lowest energy that is counted, as in the 2s bands of N, O and F, is left out, so its count can be short.", "Energies are from the valence-band top, and states are counted down to −12 eV, or −17 for Bi 6s and In 5s. A shell may have gaps between its marks, so its centre is a mean and needn't be a level. Weight in a distant band can pull a mark far out, and the centre too.", "The U lowers the filled states of the shell that it acts on and raises the empty ones, so these figures depend on its size.", "The shares of the highest filled and the lowest empty state are means over any states that are degenerate with them. Those within 0.3 eV can differ, since a flatter band nearby can outweigh that state.", "The rest of the states lies in shells that aren't named, such as most elements' outer s, or in no orbital, as between the atoms. Most metals' empty p shells aren't projected on, so their neighbours' counts and shares take in part of that weight.", "These states are calculated without spin–orbit coupling, which would split Bi 6p and In 5p.", "The remaining notes are on the crystal's structure and ground state.", "In our tests on oxides, the gap in r²SCAN with a U missed measured ones by 0.5 eV on average, and was about as often too wide as too narrow.", "With spin–orbit coupling a gap in r²SCAN+U is usually too narrow, so it needn't be nearer the real one than the gap without.", "r²SCAN+U can choose the wrong magnetic order, or give one to a crystal that really has none."], "caution": "The crystal's structure or ground state is in some doubt; see the notes after the results.", "values": {"filled_shells": {"Bi 6s": {"electrons_per_atom": 1.8, "centre_eV": -8.82, "lower_mark_eV": -10.5, "upper_mark_eV": -1.2}, "Bi 6p": {"electrons_per_atom": 1.3, "centre_eV": -4.38, "lower_mark_eV": -5.8, "upper_mark_eV": -2.0}, "In 5s": {"electrons_per_atom": 0.5, "centre_eV": -6.38, "lower_mark_eV": -6.7, "upper_mark_eV": -4.2}, "In 5p": {"electrons_per_atom": 0.7, "centre_eV": -4.81, "lower_mark_eV": -8.4, "upper_mark_eV": -2.5}, "Cr 3d": {"electrons_per_atom": 4.1, "centre_eV": -2.44, "lower_mark_eV": -5.3, "upper_mark_eV": -0.5}, "O 2p": {"electrons_per_atom": 5.0, "centre_eV": -3.34, "lower_mark_eV": -5.8, "upper_mark_eV": -1.4}}, "shares_within_0.3_eV_of_the_valence_band_top_percent": {"O 2p": 55, "Cr 3d": 33, "Bi 6s": 7, "Bi 6p": 2, "In 5p": 1, "the rest": 3}, "shares_within_0.3_eV_of_the_conduction_band_bottom_percent": {"Cr 3d": 43, "Bi 6p": 19, "O 2p": 11, "In 5s": 8, "Bi 6s": 1, "the rest": 18}, "shares_of_the_highest_filled_state_percent": {"O 2p": 57, "Cr 3d": 30, "Bi 6s": 8, "Bi 6p": 1, "the rest": 4}, "shares_of_the_lowest_empty_state_percent": {"Cr 3d": 43, "Bi 6p": 21, "In 5s": 8, "O 2p": 8, "the rest": 20}, "other_spins_edge_below_the_valence_band_top_eV": 0.59, "other_spins_edge_above_the_conduction_band_bottom_eV": 0.42, "top_and_bottom_have_opposite_spins": false}, "structure": {"cell": {"a": 5.473, "b": 5.841, "c": 9.632, "beta": 124.46}, "sites": [["Bi", "4e", 0.2348, 0.0469, 0.7448], ["In", "2a", 0, 0, 0], ["Cr", "2d", 0.5, 0, 0.5], ["O", "4e", 0.1452, 0.1785, 0.4554], ["O", "4e", 0.2692, 0.7047, 0.4443], ["O", "4e", 0.3722, 0.0371, 0.2605]], "relaxed_in": "r²SCAN+U (U = 1 eV on Cr)", "starting_structure": "a calculated one from the Alexandria database"}, "ground_state": {"method": "r²SCAN+U", "program": "our DFT code", "energy_above_hull_meV_per_atom": 45, "magnetic_order": "ferromagnetic", "kind_of_order_is_decided_in_this_method": false}, "notes_on_the_results": {"notes": ["The remaining notes are on the crystal's structure and ground state.", "The magnetic order is undecided, since the lowest states are too close to rank with confidence.", "The gap depends on the order: in r²SCAN+U and on the same k-points, another state, with opposed spins and no net moment, has a gap that is 0.30 eV wider."]}, "run_times": {"this_property": ["Our DFT code, r²SCAN+U single point with density of states (20 atoms, 100 k-points, 700-point k-mesh for the density of states, spin-polarised): 93 s on 16 vCPUs (AMD EPYC)."]}}